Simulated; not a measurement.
{"formula": "Lu5Ru2O12", "space_group": "C2/m", "property": "refractive index and optical absorption", "method": {"name": "r²SCAN by independent particles, moved to HSE06's gap, without excitons, local fields, phonons or spin–orbit coupling", "program": "dft", "known_error": "We have no test on magnets, and in our tests on 54 other crystals with direct gaps over 1.2 eV, it missed the refractive index measured below the gap by 3% on average."}, "notes": ["r²SCAN puts lutetium's filled 4f level too high, so it may form the valence top here or mix into it, where a real crystal's doesn't.", "The onsets share the error of HSE06's gap. In our one test on a magnet of a 4d or 5d metal HSE06's gap was about 2 eV wider than the measured one, and in 44 magnetic insulators of 3d metals it missed by 0.7 eV on average.", "The remaining notes are on the crystal's structure and ground state.", "r²SCAN can choose the wrong magnetic order, or give one to a crystal that really has none."], "caution": "Some of these results are doubtful; see the notes after them.", "structure": {"cell": {"a": 12.175, "b": 5.56, "c": 7.276, "beta": 107.69}, "sites": [["Lu", "2a", 0, 0, 0], ["Lu", "4i", 0.3015, 0, 0.1411], ["Lu", "4i", 0.3128, 0, 0.6732], ["Ru", "4h", 0, 0.2207, 0.5], ["O", "4i", 0.0018, 0, 0.2952], ["O", "4i", 0.4988, 0, 0.3203], ["O", "8j", 0.1524, 0.252, 0.072], ["O", "8j", 0.1669, 0.2515, 0.5865]], "relaxed_in": "r²SCAN", "starting_structure": "a guess, made by putting other elements into another crystal's structure, and relaxing or resizing it with learned potentials"}, "values": {"refractive_index_at_long_wavelengths": 2.46, "electronic_permittivity": 6.08, "refractive_index_at_589_nm": 2.35, "refractive_index_at_589_nm_by_polarisation": {"at 8° from c": 2.03, "nearly perpendicular to the ac plane": 2.32, "nearly perpendicular to the bc plane": 2.69}, "birefringence_at_long_wavelengths": 0.501, "birefringence_at_589_nm": 0.658, "abbe_number": null, "onset_of_direct_absorption_at_1_per_μm_eV": 1.48, "onset_above_band_gap_eV": 0.07, "onset_of_direct_absorption_at_10_per_μm_eV": 1.71, "direct_absorption_at_589_nm_per_μm": 5.0, "efficiency_of_an_ideal_solar_cell_0.5_μm_thick_by_direct_absorption_percent": 29.2}, "ground_state": {"method": "r²SCAN", "program": "dft", "energy_above_hull_meV_per_atom": 0, "magnetic_order": "antiferromagnetic"}, "notes_on_the_results": {"notes": ["Every transition is moved up by 1.07 eV, which makes the least direct gap 1.47 eV, as in HSE06. The band gap in HSE06 is 1.40 eV, and without phonons nothing is absorbed between the two. The spectrum's run in the DFT code moved the transitions up by 0.77 eV, and our own script moved them from there to HSE06's direct gap, keeping their dipoles and finding the change in ε₁ by the Kramers–Kronig relation.", "The transition across r²SCAN's least direct gap is forbidden or nearly so: its Kane energy 2|p|²/m is under 0.01 eV. No transition at that point up to 3.0 eV higher has a mean Kane energy of 1 eV.", "Some polarisation reaches 1 per μm at 1.47 eV, and each has done so by 1.61 eV. But they don't all reach it at once until 2.06 eV.", "Up to 8 eV, the mean ε₂, smoothed, has peaks of 4.7 at 1.8 eV, 5.3 at 3.3 eV, 3.5 at 6.7 eV and 5.8 at 7.8 eV.", "Light of 589 nm lies above the direct gap, so the index there is the real part of a complex one, which we haven't tested and which can change fast with the wavelength. The mean index rises by 0.7279 from 656 to 486 nm, for an Abbe number of 1.9, which doesn't count, since the crystal absorbs at or near those wavelengths.", "The mean indices, the absorption, its onsets and the efficiency are from n and k averaged over the three principal polarisations, whose permittivities are the eigenvalues of the complex tensor. The electronic permittivity is the mean of those eigenvalues in the static limit, and so needn't be the mean index squared. At 589 nm the three polarisations have indices of 2.07, 2.32 and 2.65, and coefficients 4πk/λ of 6.2, 5.3 and 3.4 per μm. The principal polarisations aren't all linear here, so their indices differ from those of linear ones, which give the birefringence. The onsets that are given for single polarisations are for linear ones, which needn't be these. Where the polarisations differ much, a real film or powder can be far from their mean, depending on its grains' size and orientation.", "Sunlight (AM1.5G) offers 32.7 mA/cm² above the band gap of 1.40 eV, of which a film 500 nm thick on a mirror, with no reflection at its front, absorbs 28.7 by direct transitions. With only the radiative loss of a perfect absorber with that gap, a film's efficiency would be 29.2%. That is as uncertain as the absorption near the edge.", "The shift exceeds the gap that it corrects, so the strength of the absorption near the edge is uncertain. Where that absorption is strong, the index is uncertain too, even at long wavelengths. In a magnet one shift for all transitions is crude, and those within an ion's own shell, which colour many such crystals, are missing. Its magnetic order, with its orbitals, has less symmetry than the given structure, and so adds to any difference between polarisations. Domains, or warmth, would average that part out.", "HSE06 can hold up moments and open a false gap in a compound of a 4d or 5d metal that is really a metal, as many ruthenates and molybdates are.", "The remaining notes are on the crystal's structure and ground state.", "Without a U, the gap in r²SCAN of a compound with moments on an open d shell can be several times too narrow.", "The ground state leaves out spin–orbit coupling, which is strong on Ru, and can change or remove the moments, and with them the order and any gap."]}, "run_times": {"this_property": ["HSE06 single point with band energies (38 atoms, 18 k-points, bands at 4 k-points, spin-polarised): 95 s on 32 vCPUs (AMD EPYC).", "PBEsol+U single point (38 atoms, 8 k-points, spin-polarised): 53 s on 4 vCPUs (Intel Xeon).", "PBEsol+U single point, 3 runs (38 atoms, 8 k-points, spin-polarised): 20 to 47 s each on 16 vCPUs (Intel Xeon), summing to 99 s.", "PBEsol+U search for the lowest filling of the orbitals (38 atoms, 8 k-points, spin-polarised, light settings): 8.7 min on 4 vCPUs (Intel Xeon).", "HSE06 single point with band energies (38 atoms, 18 k-points, bands at 4 k-points, spin-polarised): 9.1 min on 32 vCPUs (Intel Xeon).", "r²SCAN single point with independent-particle optics, 2 runs (38 atoms, 120 k-points, spin-polarised): 2.2 min (1 k-point for the optics, 113 empty bands) and 1.9 h (175 empty bands) on 16 vCPUs (AMD EPYC).", "Together these used 38 vCPU-hours.", "Of these, the runs added for a hybrid functional (methods run: HSE06, PBEsol+U) used 6.8 vCPU-hours.", "Of these, the runs added for an absorption spectrum (methods run: r²SCAN) used 31 vCPU-hours.", "A calculation may also rest on runs that weren't added for it."]}}